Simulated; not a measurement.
{"formula": "Ca3TeO6", "space_group": "P2_1/c", "property": "refractive index and optical absorption", "method": {"name": "r²SCAN by independent particles, moved to HSE06's gap, without excitons, local fields, phonons or spin–orbit coupling", "program": "dft", "known_error": "In our tests on 54 crystals with direct gaps over 1.2 eV, it missed the refractive index measured below the gap by 3% on average, while Abbe numbers were about a quarter too high, and absorption near the edge was often only half the measured."}, "notes": ["If p, d or f levels of Te form a band edge, spin–orbit coupling mixes them, which can brighten a weak or forbidden transition, though not one that parity forbids.", "The remaining notes are on the crystal's structure and ground state.", "The gap in r²SCAN is typically 20 to 30% too narrow, by our tests."], "structure": {"cell": {"a": 5.565, "b": 5.812, "c": 9.742, "beta": 124.55}, "sites": [["Ca", "2a", 0, 0, 0], ["Ca", "4e", 0.2287, 0.055, 0.745], ["Te", "2d", 0.5, 0, 0.5], ["O", "4e", 0.1689, 0.1784, 0.4505], ["O", "4e", 0.2599, 0.7258, 0.43], ["O", "4e", 0.3885, 0.0542, 0.2753]], "relaxed_in": "r²SCAN", "starting_structure": "a calculated one from the Materials Project"}, "values": {"refractive_index_at_long_wavelengths": 1.82, "electronic_permittivity": 3.3, "refractive_index_at_589_nm": 1.84, "refractive_index_at_589_nm_by_polarisation": {"nearly perpendicular to the ab plane": 1.83, "along b": 1.84, "at 9° from a": 1.85}, "birefringence_at_long_wavelengths": 0.017, "birefringence_at_589_nm": 0.018, "abbe_number": 51, "onset_of_direct_absorption_at_1_per_μm_eV": 5.96, "onset_above_band_gap_eV": 0.51, "onset_of_direct_absorption_at_10_per_μm_eV": 6.21, "direct_absorption_at_589_nm_per_μm": 0, "efficiency_of_an_ideal_solar_cell_0.5_μm_thick_by_direct_absorption_percent": 0.0}, "ground_state": {"method": "r²SCAN", "program": "dft", "energy_above_hull_meV_per_atom": 0, "magnetic_order": "none"}, "notes_on_the_results": {"notes": ["Every transition is moved up by 1.13 eV, which makes the least direct gap 5.75 eV, as in HSE06. The band gap in HSE06 is 5.45 eV, and without phonons nothing is absorbed between the two.", "The transition across r²SCAN's least direct gap, at Γ, is forbidden or nearly so: its Kane energy 2|p|²/m is under 0.01 eV. The first transition at that point whose mean Kane energy is 1 eV or more lies 0.25 eV higher.", "The polarisations' onsets lie close together: their spread, from where one reaches 1 per μm to where all do, is 0.06 eV.", "Up to 13 eV, the mean ε₂, smoothed, has peaks of 2.0 at 7.0 eV and 7.3 at 10.7 eV.", "The onsets share the error of HSE06's gap. In our tests on crystals other than halides to which it gave 4 to 6 eV, HSE06 missed 14 measured band gaps by 0.4 eV on average, nearly always too narrow, and 28 edges of absorption by as much, either way."]}, "run_times": {"this_property": ["HSE06 single point with band energies (20 atoms, 24 k-points, bands at 5 k-points): 72 s on 16 vCPUs (AMD EPYC).", "r²SCAN single point with independent-particle optics, 2 runs (20 atoms, 72 k-points): 18 s (1 k-point for the optics, 67 empty bands) and 5.2 min (88 empty bands) on 4 vCPUs (AMD EPYC).", "Together these used 41 vCPU-minutes."]}}